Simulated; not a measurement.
{"formula": "NaCdPO4", "space_group": "Pnma", "property": "dielectric response", "method": {"name": "r²SCAN perturbation theory, at 0 K", "program": "dft", "known_error": "In our tests against measurements, in r²SCAN, electronic permittivities of main-group and closed-shell compounds were typically 4% too high (65 crystals), and static ones under 20 were 4% off (85, mostly measured at room temperature)."}, "notes": ["The indices and the reflectance, at normal incidence, hold well below the gap and above the vibrations, and the polarisability is by Clausius and Mossotti's relation. A single permittivity is a mean over directions, and the single index and the reflectance follow from the mean electronic permittivity. The principal indices are listed lowest first, and the birefringence is their spread.", "Tensors have x along a and y in the plane of a and b, and a Born tensor is that of the atom at its site's listed position, with a row for each direction of the field. An element's sites are numbered in the structure's order.", "The listed frequencies are harmonic, at Γ and transverse, with each degenerate set given once. Stability away from Γ wasn't calculated.", "The remaining notes are on the crystal's structure and ground state.", "The gap in r²SCAN is typically 20 to 30% too narrow, by our tests."], "structure": {"cell": {"a": 10.86, "b": 6.512, "c": 5.042}, "sites": [["Na", "4a", 0, 0, 0], ["Cd", "4c", 0.2149, 0.25, 0.4825], ["P", "4c", 0.3975, 0.25, 0.9302], ["O", "4c", 0.0306, 0.25, 0.677], ["O", "4c", 0.3946, 0.25, 0.234], ["O", "8d", 0.1698, 0.5615, 0.3065]], "relaxed_in": "r²SCAN", "starting_structure": "a calculated one from the Materials Project"}, "values": {"static_permittivity": 6.76, "electronic_permittivity": 2.78, "ionic_permittivity": 3.98, "refractive_index": 1.67, "principal_refractive_indices": [1.642, 1.676, 1.68], "birefringence": 0.038, "reflectance_below_the_gap": 0.062, "electronic_polarisability_Å3_per_formula_unit": 7.91, "static_permittivity_tensor": [[7.02, 0, 0], [0, 6.93, 0], [0, 0, 6.33]], "electronic_permittivity_tensor": [[2.81, 0, 0], [0, 2.82, 0], [0, 0, 2.7]], "born_charges_e": [{"site": "Na", "mean": 1.07, "tensor": [[1.02, -0.16, 0.01], [-0.11, 1.0, -0.05], [0.01, -0.03, 1.2]]}, {"site": "Cd", "mean": 2.43, "tensor": [[2.52, 0, -0.02], [0, 2.58, 0], [-0.02, 0, 2.18]]}, {"site": "P", "mean": 3.34, "tensor": [[3.45, 0, -0.26], [0, 3.3, 0], [0.3, 0, 3.27]]}, {"site": "O1", "mean": -1.7, "tensor": [[-2.63, 0, -0.3], [0, -1.18, 0], [-0.09, 0, -1.28]]}, {"site": "O2", "mean": -1.63, "tensor": [[-1.34, 0, 0.3], [0, -1.13, 0], [0.22, 0, -2.42]]}, {"site": "O3", "mean": -1.76, "tensor": [[-1.51, 0.41, 0.32], [0.49, -2.29, -0.14], [0.36, -0.1, -1.47]]}], "infrared_active_frequencies_cm-1": [114, 117, 117, 121, 140, 144, 158, 173, 175, 201, 209, 211, 233, 234, 267, 274, 281, 299, 310, 314, 421, 472, 484, 530, 555, 559, 600, 606, 928, 930, 933, 1015, 1036, 1064, 1112], "permittivity_that_each_adds": [0.1, 0.02, 0.07, 0.06, 0.28, 0.39, 0.06, 0.27, 0.27, 0.05, 0.36, 0.18, 0.22, 0.35, 0.04, 0.06, 0.08, 0.22, 0.01, 0.15, 0.01, 0.01, 0.0, 0.08, 0.06, 0.0, 0.07, 0.02, 0.0, 0.0, 0.2, 0.16, 0.13, 0.01, 0.01], "other_optical_frequencies_cm-1": [68, 72, 77, 103, 105, 108, 114, 130, 136, 143, 149, 174, 180, 189, 189, 201, 205, 228, 246, 251, 257, 259, 281, 286, 295, 394, 406, 412, 450, 451, 529, 561, 561, 562, 574, 604, 613, 935, 936, 939, 973, 980, 992, 1007, 1043, 1058], "highest_polar_longitudinal_frequency_cm-1": 1131}, "ground_state": {"method": "r²SCAN", "program": "dft", "energy_above_hull_meV_per_atom": 0, "magnetic_order": "none"}, "notes_on_the_results": {"notes": ["Of the 3.98 that the ions add to the mean permittivity, 0.39 comes from the vibration at 144 cm⁻¹ (kinetic energy 45% Na, 27% O and 21% Cd), 0.36 from that at 209 cm⁻¹ (37% Cd, 31% Na and 24% O) and 0.35 from that at 234 cm⁻¹ (49% Na, 29% O, 11% P and 11% Cd). The lowest vibration that adds 0.1 or more is at 140 cm⁻¹ (33% Cd, 29% Na, 26% O and 12% P), and adds 0.28. The polar vibrations' mean frequency, weighted by what each adds and taken over inverse squares, is 202 cm⁻¹. That leaves out those under 117 cm⁻¹, which together add only 0.10.", "The lowest optical vibration's kinetic energy is 37% Cd, 32% Na and 21% O, and the highest one's 58% O and 42% P.", "The structure's symmetry forbids piezoelectricity."]}, "run_times": {"this_property": ["r²SCAN DFPT Γ-point phonons, permittivity and Born charges with their ground state (28 atoms, 36 k-points, further k-points of its own for the field's response): 2.1 min on 16 vCPUs (Intel Xeon)."]}}